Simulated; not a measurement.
{"formula": "Fr2ZnF4", "space_group": "I4/mmm", "property": "refractive index and optical absorption", "method": {"name": "r²SCAN with spin–orbit coupling, by independent particles, with the shift that would give HSE06's gap without the coupling, and without excitons, local fields or phonons", "program": "dft", "known_error": "In our tests it missed 15 measured gaps of compounds of Tl, Pb or Bi by 0.4 eV on average, mostly too low, and eight refractive indices were 4% too high."}, "notes": ["Each transition is smeared by 0.1 eV, which limits how well an onset is placed.", "The onsets rest on HSE06's gap, which is too narrow in such halides, and leave out excitons, which lower a real edge and so take back part of that error. In our tests on five, that gap lay from 1.5 eV under the measured edge of absorption to 0.3 above it.", "The remaining notes are on the crystal's structure and ground state.", "Rough estimates, from structures that learned potentials relaxed, put some other structures of this formula higher, and DFT didn't calculate them.", "Nearly all the compounds of Fr from which the hull is built are copies of like elements' compounds, so a missing competing phase is likelier than usual.", "The gap of a halide in r²SCAN is typically 25 to 35% too narrow, by our tests."], "structure": {"cell": {"a": 4.323, "c": 14.956}, "sites": [["Fr", "4e", 0, 0, 0.3526], ["Zn", "2a", 0, 0, 0], ["F", "4c", 0, 0.5, 0], ["F", "4e", 0, 0, 0.1306]], "relaxed_in": "r²SCAN", "starting_structure": "a guess, made by putting other elements into another crystal's structure, with its cell estimated from like compounds, by learned potentials and a fit to DFT's volumes"}, "values": {"refractive_index_at_long_wavelengths": 1.61, "electronic_permittivity": 2.6, "refractive_index_at_589_nm": 1.63, "birefringence_at_long_wavelengths": 0.004, "birefringence_at_589_nm": 0.004, "abbe_number": 69, "onset_of_direct_absorption_at_1_per_μm_eV": 6.88, "onset_above_band_gap_eV": 0.5, "onset_of_direct_absorption_at_10_per_μm_eV": 7.63, "direct_absorption_at_589_nm_per_μm": 0, "efficiency_of_an_ideal_solar_cell_0.5_μm_thick_by_direct_absorption_percent": 0.0}, "ground_state": {"method": "r²SCAN", "program": "dft", "energy_above_hull_meV_per_atom": 0, "magnetic_order": "none"}, "notes_on_the_results": {"notes": ["Every transition is moved up by 1.19 eV, which without the coupling would make the least direct gap 7.13 eV, as in HSE06. The coupling narrows r²SCAN's least direct gap by 0.29 eV, to 5.65 eV, which the shift makes 6.84 eV. It narrows r²SCAN's band gap by 0.01 eV, and the same change turns the 6.39 eV in HSE06 into 6.38 eV.", "The polarisations' onsets lie close together: their spread, from where one reaches 1 per μm to where all do, is 0.06 eV.", "Up to 14 eV, the mean ε₂, smoothed by 0.1 eV, has peaks of 2.5 at 9.7 eV and 3.4 at 11.7 eV.", "Without the coupling, by the same functional and shift, absorption would reach 1 per μm at 7.15 eV, which is 0.76 eV above its band gap of 6.39 eV; the spread between polarisations would be 0.08 eV; the index at 589 nm would be 1.62; the Abbe number would be 73.9; a film's efficiency would be 0.0%."]}, "run_times": {"this_property": ["r²SCAN single point (7 atoms, 64 k-points): 11 s on 4 vCPUs (Intel Xeon).", "HSE06 single point with band energies (7 atoms, 75 k-points, bands at 4 k-points): 7 s on 16 vCPUs (AMD EPYC).", "r²SCAN+SOC single point with band energies (7 atoms, 64 k-points, with a search for the band edges over many further k-points): 25 s on 16 vCPUs (AMD EPYC).", "r²SCAN+SOC single point with independent-particle optics (7 atoms, 147 k-points, 18,375-point k-mesh for the optics, 60 empty bands): 29 min on 32 vCPUs (Intel Xeon).", "r²SCAN single point with independent-particle optics (7 atoms, 147 k-points, 18,375-point k-mesh for the optics, 30 empty bands): 3.5 min on 16 vCPUs (Intel Xeon).", "r²SCAN single point with independent-particle optics (7 atoms, 147 k-points, 30 empty bands, k·p interpolation between the k-points): 2.1 min on 4 vCPUs (Intel Xeon).", "Together these used 16 vCPU-hours."]}}